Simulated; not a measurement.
{"formula": "Y2O3", "space_group": "Ia-3", "property": "a dopant's or impurity's charge states, levels and formation energy", "of": {"defect": "interstitial C"}, "series": ["Guests between the atoms in Y2O3 (Ia-3)", "C between the atoms in different crystals"], "results": {"r²SCAN": {"method": {"name": "r²SCAN supercell at one k-point, searched from several starting structures in PBEsol, with more supplied afterwards, corrected for its size, and set against HSE06's band edges, with the energies of the states that are stable or nearly so from a larger supercell of 160 atoms", "program": "VASP 6.6.1 for the supercells and the alignment of the band edges, and our DFT code for the host's permittivities, gap in HSE06 and competing phases, with our own scripts for the search, the relaxations and the size correction", "known_error": "As it's run here, against 10 measured levels of interstitials (all in Si or Ge), this method was 0.08 eV off on average, or 7% of the gap (18% at worst), where guessing mid-gap is 27% off. Any that it didn't find in the gap (2) count as at its edge. That passed our mark. The tests of the method as it's run here weren't blind: the calculation, and our rules for which values count, were refined after results on those cases had been seen, though nothing was fitted to them. Formation energies were checked only for 8 interstitial 3d metals in Si, and were 0.43 eV (16%) from measured ones on average, and mostly too low.", "formation_energies": "They are VASP's, all lowered by 0.12 eV, which is our DFT code's difference from it on single points at a charge of +2, each with its own elements. That is because VASP's PAW files here are lighter. At a charge of −3 the shifted energy still lies about 0.11 eV below our DFT code's."}, "values": {"host_band_gap_in_HSE06_eV": 5.65, "stable_charges": null, "transition_levels": [{"charges": "+4/+3", "above_valence_band_eV": null, "below_conduction_band_eV": null}, {"charges": "+3/+2", "above_valence_band_eV": null, "below_conduction_band_eV": null}, {"charges": "+2/+1", "above_valence_band_eV": 3.0, "below_conduction_band_eV": 2.65}, {"charges": "+1/0", "above_valence_band_eV": 3.41, "below_conduction_band_eV": 2.25}, {"charges": "0/-1", "above_valence_band_eV": 3.6, "below_conduction_band_eV": 2.05}, {"charges": "-1/-2", "above_valence_band_eV": 4.67, "below_conduction_band_eV": 0.98}, {"charges": "-2/-3", "above_valence_band_eV": 4.84, "below_conduction_band_eV": 0.81}, {"charges": "-3/-4", "above_valence_band_eV": 4.97, "below_conduction_band_eV": 0.69}], "formation_energy_with_fermi_level_at_valence_band_top_eV": {"+4": -5.84, "+3": null, "+2": -1.31, "+1": 1.69, "0": 5.1, "-1": 8.7, "-2": 13.37, "-3": 18.2, "-4": 23.17}, "formation_energy_with_fermi_level_in_mid_gap_eV": null, "growth_for_these_energies": {"favours_the_defect": "most", "chemical_potentials_from_elements_at_0_K_eV": {"C": 0.0}, "in_equilibrium_with": ["elemental C"]}, "unpaired_electrons": {"+4": 0, "+3": 1, "+2": 0, "+1": 1, "0": 2, "-1": 1, "-2": 0, "-3": 1, "-4": 0}}, "bader_charges": {"method": "Bader's partition of r²SCAN's density in our DFT code, on VASP's structures and spins, in units of e. They are usually much smaller than formal charges.", "by_the_cell's_charge": {"+4": {"guest": 2.3, "nearest_neighbours": [{"element": "O", "count": 3, "mean_charge": -1.33, "in_the_perfect_crystal": -1.47}]}, "+2": {"guest": 1.07, "nearest_neighbours": [{"element": "O", "count": 2, "mean_charge": -1.35, "in_the_perfect_crystal": -1.47}]}, "+1": {"guest": 0.37, "nearest_neighbours": [{"element": "O", "count": 2, "mean_charge": -1.32, "in_the_perfect_crystal": -1.47}]}, "0": {"guest": -0.17, "nearest_neighbours": [{"element": "O", "count": 1, "mean_charge": -1.28, "in_the_perfect_crystal": -1.47}]}, "−1": {"guest": -0.66, "nearest_neighbours": [{"element": "O", "count": 1, "mean_charge": -1.27, "in_the_perfect_crystal": -1.47}]}, "−2": {"guest": -1.18, "nearest_neighbours": [{"element": "O", "count": 1, "mean_charge": -1.26, "in_the_perfect_crystal": -1.47}]}, "−3": {"guest": -1.75, "nearest_neighbours": [{"element": "Y", "count": 4, "mean_charge": 2.1, "in_the_perfect_crystal": 2.21}, {"element": "O", "count": 1, "mean_charge": -1.4, "in_the_perfect_crystal": -1.47}]}, "−4": {"guest": -2.11, "nearest_neighbours": [{"element": "Y", "count": 4, "mean_charge": 2.04, "in_the_perfect_crystal": 2.21}]}}}, "second_code": {"method": "Our DFT code repeated the stable states in r²SCAN as single points on VASP's structures and spins, with its own PAW files and its own energies of the elements. It then searched each for a lower electronic state, with the spin free and the atoms held. The structures, the band edges, any change in a larger supercell and any hydrogen-like estimate are taken from the first calculation, so those aren't checked. For a localised carrier only the closed shell at its structure was repeated, since its energy is taken from that.", "levels_above_valence_band": {"(+2/+1)": {"VASP_eV": 3.0, "dft_eV": 3.08, "difference_as_percent_of_the_gap": 1.3}, "(+1/0)": {"VASP_eV": 3.41, "dft_eV": 3.4, "difference_as_percent_of_the_gap": -0.1}, "(0/−1)": {"VASP_eV": 3.6, "dft_eV": 3.61, "difference_as_percent_of_the_gap": 0.3}, "(−1/−2)": {"VASP_eV": 4.67, "dft_eV": 4.68, "difference_as_percent_of_the_gap": 0.2}, "(−2/−3)": {"VASP_eV": 4.84, "dft_eV": 4.85, "difference_as_percent_of_the_gap": 0.2}, "(−3/−4)": {"VASP_eV": 4.97, "dft_eV": 4.93, "difference_as_percent_of_the_gap": -0.7}}, "search_by_charge": {"+4": "It found no state more than 0.05 eV lower.", "+2": "It found no state more than 0.05 eV lower.", "+1": "It found no state more than 0.05 eV lower.", "0": "It found no state more than 0.05 eV lower.", "−1": "It found no state more than 0.05 eV lower.", "−2": "It found no state more than 0.05 eV lower.", "−3": "It found no state more than 0.05 eV lower.", "−4": "It found no state more than 0.05 eV lower."}}, "g0w0": {"method": "Our DFT code ran G₀W₀ from r²SCAN, without spin–orbit coupling, on the host's own cell, with a k-mesh of 2×2×2, and on the defect's closed shells, with the supercell's 80 sites and one k-point. A closed shell's quasiparticle gives the level with the atoms held, and our own code corrects that for the cell's size, taking its charge as a point. VASP's energy of the relaxation that follows is added where an electron leaves, and subtracted where one arrives. A level that takes several electrons at once is the mean of its steps. These levels weren't converged in the cell's size or checked against measurements, and a d or f level can depend strongly on the functional from which G₀W₀ starts.", "host's_gap_eV": 6.19, "levels": {"(+2/+1)": {"r²SCAN's_level_as_percent_of_HSE06's_gap": 53, "G₀W₀'s_level_above_its_valence_band_eV": 3.36, "as_percent_of_its_gap": 54, "steps": [{"from_charge": 2, "to_charge": 1, "G₀W₀'s_level_with_the_atoms_held_eV": 4.8, "r²SCAN's_relaxation_energy_eV": 1.38, "change_in_a_larger_supercell_eV": -0.06}]}, "(−1/−2)": {"r²SCAN's_level_as_percent_of_HSE06's_gap": 83, "G₀W₀'s_level_above_its_valence_band_eV": 4.99, "as_percent_of_its_gap": 81, "steps": [{"from_charge": -2, "to_charge": -1, "G₀W₀'s_level_with_the_atoms_held_eV": 3.95, "r²SCAN's_relaxation_energy_eV": 1.01, "change_in_a_larger_supercell_eV": 0.03}]}, "(−3/−4)": {"r²SCAN's_level_as_percent_of_HSE06's_gap": 88, "G₀W₀'s_level_above_its_valence_band_eV": 5.29, "as_percent_of_its_gap": 86, "steps": [{"from_charge": -4, "to_charge": -3, "G₀W₀'s_level_with_the_atoms_held_eV": 4.48, "r²SCAN's_relaxation_energy_eV": 0.88, "change_in_a_larger_supercell_eV": -0.07}]}}}}, "HSE06": {"method": {"name": "HSE06 supercell at one k-point, with the atoms relaxed from where r²SCAN left them after a search in PBEsol, and from the structures that were supplied afterwards, and corrected for its size, with r²SCAN's changes of energy in a larger supercell of 160 atoms", "program": "Our DFT code, after the semilocal runs in VASP 6.6.1, with our own scripts for the search, the relaxations and the size correction", "known_error": "As it's run here, against 9 measured levels of interstitials (all in Si or Ge), this method was 0.13 eV off on average, or 12% of the gap (28% at worst), where guessing mid-gap is 26% off. Any that it didn't find in the gap (2) count as at its edge. That missed our pass mark, since it lacked over a fifth of the levels. It gave no value for 1 more. The tests of the method as it's run here weren't blind: the calculation, and our rules for which values count, were refined after results on those cases had been seen, though nothing was fitted to them."}, "values": {"host_band_gap_eV": 5.65, "stable_charges": [4, 2, 1, 0, -1, -2, -4], "further_charges_may_be_stable": true, "transition_levels": [{"charges": "+4/+2", "above_valence_band_eV": 2.5, "below_conduction_band_eV": 3.15}, {"charges": "+2/+1", "above_valence_band_eV": 3.23, "below_conduction_band_eV": 2.43}, {"charges": "+1/0", "above_valence_band_eV": 3.56, "below_conduction_band_eV": 2.09}, {"charges": "0/-1", "above_valence_band_eV": 3.63, "below_conduction_band_eV": 2.03}, {"charges": "-1/-2", "above_valence_band_eV": 4.73, "below_conduction_band_eV": 0.92}, {"charges": "-2/-4", "above_valence_band_eV": 4.95, "below_conduction_band_eV": 0.7}]}}, "DD-RSH-CAM": {"method": {"name": "DD-RSH-CAM supercell at one k-point, with the atoms relaxed from where r²SCAN left them after a search in PBEsol, and from the structures that were supplied afterwards, and corrected for its size, with r²SCAN's changes of energy in a larger supercell of 160 atoms", "program": "Our DFT code, after the semilocal runs in VASP 6.6.1, with our own scripts for the search, the relaxations and the size correction", "known_error": "As it's run here, against 9 measured levels of interstitials (all in Si or Ge), this method was 0.23 eV off on average, or 20% of the gap (54% at worst), and mostly too high, where guessing mid-gap is 26% off. Any that it didn't find in the gap (2) count as at its edge. That missed our pass mark, since it lacked over a fifth of the levels. It gave no value for 1 more. The tests of the method as it's run here weren't blind: the calculation, and our rules for which values count, were refined after results on those cases had been seen, though nothing was fitted to them."}, "values": {"host_band_gap_eV": 7.08, "stable_charges": [4, 2, 1, 0, -1, -2, -3, -4], "further_charges_may_be_stable": true, "transition_levels": [{"charges": "+4/+2", "above_valence_band_eV": 3.7, "below_conduction_band_eV": 3.38}, {"charges": "+2/+1", "above_valence_band_eV": 4.4, "below_conduction_band_eV": 2.68}, {"charges": "+1/0", "above_valence_band_eV": 4.61, "below_conduction_band_eV": 2.47}, {"charges": "0/-1", "above_valence_band_eV": 4.8, "below_conduction_band_eV": 2.28}, {"charges": "-1/-2", "above_valence_band_eV": 5.92, "below_conduction_band_eV": 1.16}, {"charges": "-2/-3", "above_valence_band_eV": 5.99, "below_conduction_band_eV": 1.09}, {"charges": "-3/-4", "above_valence_band_eV": 6.06, "below_conduction_band_eV": 1.02}]}}}, "formation_energy_from_the_elements_in_mid_gap": {"about": "The guest comes from its element at 0 K, and any atom that it replaces returns to its own, so no compound limits their chemical potentials. The Fermi level is in the middle of HSE06's gap, and each method has its own lowest charge there. The elements have r²SCAN's structures and magnetic orders in each method, but for weak moments and moves worth under 0.05 eV, and any change that r²SCAN found in a larger supercell is added in each. Unless it's noted otherwise, the r²SCAN and rev-vdW-DF2 values are VASP's, shifted by our DFT code's difference from it on single points in r²SCAN. The HSE06 value comes from the same code and supercells as its levels, with no dispersion forces. The rev-vdW-DF2 value comes from single points in VASP on r²SCAN's structures and spins, at each charge within 0.5 eV of the lowest in r²SCAN. HSE06's and rev-vdW-DF2's formation energies haven't been checked against measurements.", "r²SCAN": {"no_value": "It isn't settled in this method."}, "HSE06": {"program": "our DFT code", "charge": 2, "energy_eV": 4.12, "by_charge_with_fermi_level_at_valence_band_top_eV": {"+4": -6.53, "+2": -1.53, "+1": 1.7, "0": 5.26, "−1": 8.88, "−2": 13.62, "−4": 23.52}}, "rev-vdW-DF2": {"no_value": "It isn't settled in this method."}}, "explaining_quantities": {"about": "These are for the first supercell, and the charges that came out stable, except those whose energy is only an estimate. Each functional relaxes from the last one's structure, and stops once it's predicted to gain under 8 meV more (16 in r²SCAN, after its first step), so distances may be a few hundredths of an Å off its own minimum, or still the last one's. One k-point can split bonds that should be equal, by as much as 6% for a soft centre in a narrow gap, and so a splitting of that size doesn't show a real distortion. A guest's move off its site may be false too. Orbitals are Kohn–Sham ones at the supercell's one k-point, which misses the band edges, and count from that functional's own valence-band top with no correction for the cell's charge, so they aren't transition levels. The nearest atoms needn't all be bonded.", "host_band_edges_on_r²SCAN's_structure_with_the_mean_potentials_aligned": {"r²SCAN": {"valence_band_top_eV": 0.0, "conduction_band_bottom_eV": 4.67}, "HSE06": {"valence_band_top_eV": -0.74, "conduction_band_bottom_eV": 4.92}}, "host_static_permittivity_in_r²SCAN_principal_values": [12.8, 12.8, 12.8], "r²SCAN": {"moments_and_shares": "within VASP's atomic spheres", "by_charge": {"+4": {"is_settled": false, "nearest_atoms_Å": {"O": [1.28, 1.3, 1.3], "Y": [2.68]}, "largest_move_of_a_host_atom_Å": 1.02, "the_cell's_moment_μB": 0, "highest_filled_orbital": {"eV": -0.13, "percent_on_the_guest": 0}, "lowest_empty_orbital": {"eV": 3.84, "percent_on_the_guest": 44}}, "+3": {"is_settled": false, "nearest_atoms_Å": {"O": [1.36, 1.37, 1.38], "Y": [2.75]}, "largest_move_of_a_host_atom_Å": 0.98, "percent_of_the_trapped_carrier_on_the_guest": 36}, "+2": {"is_settled": false, "no_atom_moved_in_this_functional": true, "nearest_atoms_Å": {"O": [1.32, 1.32], "Y": [2.51, 2.59]}, "largest_move_of_a_host_atom_Å": 0.55, "the_cell's_moment_μB": 0, "highest_filled_orbital": {"eV": 0.29, "percent_on_the_guest": 20}, "lowest_empty_orbital": {"eV": 3.25, "percent_on_the_guest": 42}}, "+1": {"is_settled": false, "nearest_atoms_Å": {"O": [1.42, 1.42], "Y": [2.47, 2.48]}, "largest_move_of_a_host_atom_Å": 0.46, "the_cell's_moment_μB": 1, "moment_on_the_guest_μB": 0.34, "highest_filled_orbital": {"eV": 2.34, "percent_on_the_guest": 39}, "lowest_empty_orbital": {"eV": 4.12, "percent_on_the_guest": 28}}, "0": {"is_settled": false, "no_atom_moved_in_this_functional": true, "nearest_atoms_Å": {"O": [1.31], "Y": [2.39, 2.45, 2.48]}, "largest_move_of_a_host_atom_Å": 1.44, "the_cell's_moment_μB": 2, "moment_on_the_guest_μB": 0.6, "highest_filled_orbital": {"eV": 2.11, "percent_on_the_guest": 37}, "lowest_empty_orbital": {"eV": 3.22, "percent_on_the_guest": 28}}, "-1": {"is_settled": false, "no_atom_moved_in_this_functional": true, "nearest_atoms_Å": {"O": [1.37], "Y": [2.3, 2.36, 2.38]}, "largest_move_of_a_host_atom_Å": 1.48, "the_cell's_moment_μB": 1, "moment_on_the_guest_μB": 0.3, "highest_filled_orbital": {"eV": 2.42, "percent_on_the_guest": 30}, "lowest_empty_orbital": {"eV": 4.06, "percent_on_the_guest": 26}}, "-2": {"is_settled": false, "nearest_atoms_Å": {"O": [1.49], "Y": [2.2, 2.3, 2.34]}, "largest_move_of_a_host_atom_Å": 1.67, "the_cell's_moment_μB": 0, "highest_filled_orbital": {"eV": 3.13, "percent_on_the_guest": 31}, "lowest_empty_orbital": {"eV": 5.06, "percent_on_the_guest": 0}}, "-3": {"is_settled": false, "nearest_atoms_Å": {"Y": [2.22, 2.26, 2.31, 2.34], "O": [2.68]}, "largest_move_of_a_host_atom_Å": 2.49, "the_cell's_moment_μB": 1, "moment_on_the_guest_μB": 0.38, "highest_filled_orbital": {"eV": 2.47, "percent_on_the_guest": 37}, "lowest_empty_orbital": {"eV": 3.92, "percent_on_the_guest": 30}}, "-4": {"is_settled": false, "nearest_atoms_Å": {"Y": [2.16, 2.21, 2.24, 2.26]}, "largest_move_of_a_host_atom_Å": 2.6, "the_cell's_moment_μB": 0, "highest_filled_orbital": {"eV": 3.07, "percent_on_the_guest": 34}, "lowest_empty_orbital": {"eV": 5.1, "percent_on_the_guest": 0}}}}, "HSE06": {"moments_and_shares": "Hirshfeld's and Voronoi's, in our DFT code", "by_charge": {"+4": {"nearest_atoms_Å": {"O": [1.28, 1.29, 1.29], "Y": [2.68]}, "largest_move_of_a_host_atom_Å": 1.04, "the_cell's_moment_μB": 0, "highest_filled_orbital": {"eV": -0.13, "percent_on_the_guest": 0}, "lowest_empty_orbital": {"eV": 5.19, "percent_on_the_guest": 35}}, "+2": {"nearest_atoms_Å": {"O": [1.31, 1.32], "Y": [2.53, 2.6]}, "largest_move_of_a_host_atom_Å": 0.55, "the_cell's_moment_μB": 0, "highest_filled_orbital": {"eV": 0.44, "percent_on_the_guest": 33}, "lowest_empty_orbital": {"eV": 4.63, "percent_on_the_guest": 49}}, "+1": {"nearest_atoms_Å": {"O": [1.42, 1.42], "Y": [2.46, 2.48]}, "largest_move_of_a_host_atom_Å": 0.46, "the_cell's_moment_μB": 1, "moment_on_the_guest_μB": 0.48, "highest_filled_orbital": {"eV": 2.6, "percent_on_the_guest": 50}, "lowest_empty_orbital": {"eV": 5.17, "percent_on_the_guest": 41}}, "0": {"nearest_atoms_Å": {"O": [1.3], "Y": [2.4, 2.45, 2.48]}, "largest_move_of_a_host_atom_Å": 1.43, "the_cell's_moment_μB": 2, "moment_on_the_guest_μB": 0.94, "highest_filled_orbital": {"eV": 2.31, "percent_on_the_guest": 53}, "lowest_empty_orbital": {"eV": 4.36, "percent_on_the_guest": 44}}, "-1": {"nearest_atoms_Å": {"O": [1.37], "Y": [2.35, 2.37]}, "largest_move_of_a_host_atom_Å": 1.47, "the_cell's_moment_μB": 1, "moment_on_the_guest_μB": 0.46, "highest_filled_orbital": {"eV": 2.64, "percent_on_the_guest": 50}, "lowest_empty_orbital": {"eV": 5.08, "percent_on_the_guest": 42}}, "-2": {"nearest_atoms_Å": {"O": [1.49], "Y": [2.2, 2.3, 2.33]}, "largest_move_of_a_host_atom_Å": 1.66, "the_cell's_moment_μB": 0, "highest_filled_orbital": {"eV": 3.47, "percent_on_the_guest": 50}, "lowest_empty_orbital": {"eV": 6.08, "percent_on_the_guest": 0}}, "-4": {"nearest_atoms_Å": {"Y": [2.15, 2.2, 2.23, 2.25]}, "largest_move_of_a_host_atom_Å": 2.6, "the_cell's_moment_μB": 0, "highest_filled_orbital": {"eV": 3.34, "percent_on_the_guest": 57}, "lowest_empty_orbital": {"eV": 6.1, "percent_on_the_guest": 0}}}}, "DD-RSH-CAM": {"moments_and_shares": "Hirshfeld's and Voronoi's, in our DFT code", "by_charge": {"+4": {"nearest_atoms_Å": {"O": [1.25, 1.27, 1.27], "Y": [2.68]}, "largest_move_of_a_host_atom_Å": 1.06, "the_cell's_moment_μB": 0, "highest_filled_orbital": {"eV": -0.14, "percent_on_the_guest": 0}, "lowest_empty_orbital": {"eV": 6.72, "percent_on_the_guest": 1}}, "+2": {"nearest_atoms_Å": {"O": [1.29, 1.29], "Y": [2.53, 2.59]}, "largest_move_of_a_host_atom_Å": 0.59, "the_cell's_moment_μB": 0, "highest_filled_orbital": {"percent_on_the_guest": 38}, "lowest_empty_orbital": {"eV": 6.51, "percent_on_the_guest": 46}}, "+1": {"nearest_atoms_Å": {"O": [1.41, 1.41], "Y": [2.46, 2.48]}, "largest_move_of_a_host_atom_Å": 0.47, "the_cell's_moment_μB": 1, "moment_on_the_guest_μB": 0.49, "highest_filled_orbital": {"eV": 2.92, "percent_on_the_guest": 52}, "lowest_empty_orbital": {"eV": 6.89, "percent_on_the_guest": 39}}, "0": {"nearest_atoms_Å": {"O": [1.29], "Y": [2.4, 2.45, 2.48]}, "largest_move_of_a_host_atom_Å": 1.41, "the_cell's_moment_μB": 2, "moment_on_the_guest_μB": 0.97, "highest_filled_orbital": {"eV": 2.54, "percent_on_the_guest": 56}, "lowest_empty_orbital": {"eV": 6.04, "percent_on_the_guest": 43}}, "-1": {"nearest_atoms_Å": {"O": [1.36], "Y": [2.3, 2.36, 2.38]}, "largest_move_of_a_host_atom_Å": 1.46, "the_cell's_moment_μB": 1, "moment_on_the_guest_μB": 0.48, "highest_filled_orbital": {"eV": 3.19, "percent_on_the_guest": 52}, "lowest_empty_orbital": {"eV": 6.84, "percent_on_the_guest": 40}}, "-2": {"nearest_atoms_Å": {"O": [1.48], "Y": [2.19, 2.33]}, "largest_move_of_a_host_atom_Å": 1.65, "the_cell's_moment_μB": 0, "highest_filled_orbital": {"eV": 3.99, "percent_on_the_guest": 52}, "lowest_empty_orbital": {"eV": 7.53, "percent_on_the_guest": 0}}, "-3": {"nearest_atoms_Å": {"Y": [2.23, 2.26, 2.31, 2.33], "O": [2.68]}, "largest_move_of_a_host_atom_Å": 2.51, "the_cell's_moment_μB": 1, "moment_on_the_guest_μB": 0.6, "highest_filled_orbital": {"eV": 3.22, "percent_on_the_guest": 62}, "lowest_empty_orbital": {"eV": 6.66, "percent_on_the_guest": 48}}, "-4": {"nearest_atoms_Å": {"Y": [2.16, 2.21, 2.23, 2.25]}, "largest_move_of_a_host_atom_Å": 2.61, "the_cell's_moment_μB": 0, "highest_filled_orbital": {"eV": 3.82, "percent_on_the_guest": 59}, "lowest_empty_orbital": {"eV": 7.56, "percent_on_the_guest": 0}}}}}, "structure": {"host": {"relaxed_in": "r²SCAN", "relaxed_by": "our DFT code", "cell": {"a": 10.609}, "sites": [["Y", "8a", 0, 0, 0], ["Y", "24d", 0.2826, 0, 0.25], ["O", "48e", 0.0983, 0.1408, 0.6299]], "starting_structure": "a measured one from the Crystallography Open Database"}, "defect_in_r²SCAN": {"supercell_vectors_Å": [[0.0, 0.0, -10.609], [0.0, 10.609, 0.0], [10.609, 0.0, 0.0]], "the_16_nearest_atoms_from_the_guest_by_charge_Å": {"+4, not settled": [["O", -0.67, -0.61, -0.91], ["O", -0.45, 1.11, 0.51], ["O", 1.08, -0.53, 0.49], ["Y", 0.39, 0.39, 2.62], ["Y", -2.59, 0.78, -0.8], ["Y", 0.55, -2.63, -0.86], ["O", 1.83, 1.67, -1.77], ["O", 1.74, -1.24, -2.19], ["O", -1.07, 1.87, -2.18], ["Y", 0.44, 0.42, -3.09], ["Y", 3.15, 0.09, -0.84], ["Y", 0.37, 3.14, -0.83], ["O", -0.93, -3.35, 0.71], ["O", -0.99, -1.25, 3.17], ["O", -3.48, -0.91, 0.26], ["Y", -2.59, -2.29, 1.92]], "+3, not settled": [["O", -0.83, -0.76, -0.77], ["O", -0.63, 1.0, 0.71], ["O", 0.94, -0.71, 0.71], ["Y", 0.21, 0.21, 2.74], ["Y", -2.68, 0.62, -0.57], ["Y", 0.35, -2.72, -0.62], ["Y", 0.29, 0.27, -2.85], ["O", 1.78, 1.57, -1.64], ["O", 1.6, -1.4, -2.0], ["O", -1.21, 1.76, -2.0], ["Y", 0.25, 2.94, -0.62], ["Y", 2.95, -0.06, -0.63], ["O", -1.11, -3.53, 0.93], ["O", -3.65, -1.06, 0.46], ["O", -1.17, -1.41, 3.38], ["O", 1.58, 1.84, 3.32]], "+2, not settled": [["O", 0.47, -1.16, 0.4], ["O", -1.17, 0.31, 0.53], ["Y", -0.08, 2.29, -1.03], ["Y", -0.26, -0.46, 2.54], ["Y", 2.51, -0.63, -1.03], ["O", 1.44, 0.92, -2.2], ["O", -1.57, 1.17, -2.34], ["O", -1.72, -1.71, -1.97], ["Y", -2.99, -0.14, -1.02], ["O", 1.16, -1.99, -2.33], ["Y", -0.19, -0.39, -3.26], ["Y", -0.28, -3.15, -1.0], ["O", 1.16, 1.21, 2.91], ["O", 1.18, 3.32, 0.55], ["O", 3.63, 0.9, 0.11], ["Y", -2.57, 2.29, 1.78]], "+1, not settled": [["O", 0.33, -1.31, 0.42], ["O", -1.29, 0.38, 0.46], ["Y", -0.33, -0.34, 2.42], ["Y", -0.16, 2.27, -0.98], ["Y", 2.33, -0.56, -0.98], ["O", 1.37, 1.01, -2.2], ["O", -1.67, 1.26, -2.37], ["O", -1.85, -1.65, -1.99], ["Y", -3.05, -0.06, -1.0], ["O", 1.05, -1.93, -2.36], ["Y", -0.38, -3.06, -0.98], ["Y", -0.29, -0.32, -3.23], ["O", 1.07, 1.32, 2.95], ["O", 1.09, 3.39, 0.56], ["O", 3.53, 0.97, 0.11], ["O", 1.2, -1.63, 3.36]], "0, not settled": [["O", -0.49, -1.17, 0.29], ["Y", 0.95, 1.74, -1.34], ["Y", 1.06, -1.08, 1.92], ["Y", -1.89, -0.69, -1.45], ["Y", -1.39, 1.71, 1.4], ["O", -0.48, 0.65, -2.81], ["O", 2.07, -2.14, 0.19], ["O", -2.96, 0.64, 0.17], ["O", -0.52, 0.29, 2.97], ["O", -0.56, 3.05, -0.22], ["O", -0.59, -2.24, -2.38], ["O", 2.45, 0.33, -2.34], ["O", 2.37, 0.64, 2.59], ["O", 2.31, 2.74, 0.2], ["O", -2.97, -2.25, -0.3], ["O", -0.41, -2.66, 2.66]], "-1, not settled": [["O", -0.36, 0.55, 1.2], ["Y", 1.3, -0.95, -1.64], ["Y", 1.41, 1.76, 0.67], ["Y", -1.85, -1.05, 1.07], ["Y", -1.36, 1.33, -1.65], ["O", 2.9, 0.44, -0.62], ["O", -0.15, -2.09, 2.2], ["O", -0.18, 2.97, -0.64], ["O", -3.0, 0.49, -0.27], ["O", 0.23, 0.53, -3.04], ["O", 2.39, 0.54, 2.27], ["O", 2.36, -2.48, -0.29], ["O", -2.6, -2.41, -0.64], ["O", -0.19, -2.36, -2.72], ["O", 0.31, 2.97, 2.28], ["O", -2.67, 0.4, 2.71]], "-2, not settled": [["O", -0.4, -0.57, -1.32], ["Y", 1.17, 0.85, 1.66], ["Y", 1.29, -1.82, -0.57], ["Y", -1.91, 0.94, -0.96], ["Y", -1.41, -1.39, 1.7], ["O", -0.29, 2.07, -2.13], ["O", 2.85, -0.52, 0.77], ["O", -0.28, -3.07, 0.74], ["O", -3.11, -0.59, 0.36], ["O", 0.14, -0.63, 3.15], ["O", 2.36, -0.67, -2.17], ["O", 2.32, 2.46, 0.4], ["Y", 1.05, 0.77, -3.35], ["O", -2.68, 2.31, 0.75], ["O", -0.3, 2.27, 2.84], ["Y", 3.48, 0.87, -0.86]], "-3, not settled": [["Y", -1.49, 1.48, -0.74], ["Y", 1.56, -1.37, -0.91], ["Y", 1.26, 1.07, 1.61], ["Y", -1.21, -1.35, 1.47], ["O", 0.08, -2.67, 0.17], ["O", 0.1, 2.71, 0.63], ["O", 2.99, 0.25, 0.29], ["O", -2.99, 0.16, 0.56], ["O", -0.32, 0.26, 3.05], ["O", 0.08, -2.21, -2.41], ["O", -2.49, 0.3, -2.34], ["O", -0.36, 2.65, -2.32], ["O", 2.48, 0.16, -2.68], ["O", -2.59, -2.76, 0.23], ["O", 2.66, -2.66, 0.72], ["O", 0.15, -2.62, 2.86]], "-4, not settled": [["Y", -1.43, 1.44, -0.73], ["Y", 1.47, -1.37, -0.9], ["Y", 1.22, 1.06, 1.54], ["Y", -1.16, -1.37, 1.37], ["O", 0.11, -2.79, 0.13], ["O", 0.14, 2.78, 0.67], ["O", 3.02, 0.24, 0.26], ["O", -2.99, 0.15, 0.54], ["O", -0.32, 0.24, 3.04], ["O", 0.07, -2.25, -2.45], ["O", -2.5, 0.3, -2.38], ["O", -0.35, 2.64, -2.34], ["O", 2.49, 0.15, -2.72], ["O", -2.59, -2.78, 0.19], ["O", 2.67, -2.69, 0.72], ["O", 0.17, -2.64, 2.83]]}}}, "notes": {"on all the methods": ["Charges from +4 to −4 were calculated, in a supercell of 80 atoms whose images lie 10.6 Å apart. There, at one mean-value k-point, away from Γ, VASP relaxed 119 defect structures with PBEsol, and then, with r²SCAN, the best at each charge that the defect held. A relaxation stops, often at its first step in the second functional, once it is predicted to gain under 4 meV more in the first or 8 meV in the second (16 after its first step), and that gain is counted. One that runs out of steps may have up to 50 meV left. The size correction (after Kumagai and Oba) uses a static permittivity of 12.8. Of the structures in PBEsol, 72 began from random places, at charges of +4, +2, +1, 0, −1 and −2. Where PBEsol left other forms near the best there, the lowest few were relaxed in r²SCAN too. Last, seven in PBEsol began from the best structure of a nearby charge. That stage, with its finds carried to nearby charges, lowered the first supercell's own state by 0.13 eV at 0, 0.25 eV at −1 and 0.17 eV at −2. Since the first supercell's size can decide between close structures, one more of them, at a charge of +2, was relaxed in r²SCAN in a larger one too. No clearly lower state came of that. After all that, two more structures were supplied, since other runs of ours suggested a lower state or a further stable charge. At −3 and −4 there were two that we had reached by relaxations, at this charge or others, from a structure that our searches by DFT had found for another guest in this crystal. Each was relaxed in r²SCAN in the first supercell and, if it was sound there, in the larger one, which decides. At −3 and −4 it gave the only state that the defect holds by itself in r²SCAN. This study's search in PBEsol hadn't reached −3 and −4. Each form that we had reached so was also tried in PBEsol at any nearby charge where it seemed promising, and only the best were supplied.", "But for what was supplied, only its likeliest places and some random ones were calculated, so a lower one may have been missed.", "A guest that takes a host atom's site, and leaves that atom between the others, can count as this defect too, but the search often misses such forms. The values aren't compared with those of the two as separate defects, which may cost less.", "Only the nearest neighbours are listed, so longer bonds may be left out.", "Every value leaves out spin–orbit coupling, which in r²SCAN hardly changes the host's gap.", "The host was relaxed with its symmetry kept. On a coarser k-mesh that both codes took, VASP's gap with the supercell's PAW files differs from our DFT code's in HSE06 by −0.007 eV (−0.1%), and in DD-RSH-CAM by −0.018 eV (−0.3%).", "DD-RSH-CAM's share of exact exchange comes from the electronic permittivity in r²SCAN, and wasn't made self-consistent. Fitted to the screening in the random-phase approximation on r²SCAN's bands, its inverse range is 1.37 Å⁻¹.", "The search can still miss a lower structure. In 91 settled defects of a random sample, twelve further random starting structures at each charge that they held lowered the least energy at some Fermi level by over 0.1 eV in 11, in r²SCAN's first supercell. The median of those falls was 0.4 eV (17% of the gap), and the largest 1.9 eV. Counting unstable charges too, 27 of 424 states fell by over 0.1 eV. This record's values include no such further random structures.", "At a charge of 0, −1 and −2, the stage with random starts replaced the search's earlier state, for a gain of under 0.5 eV. That earlier state didn't go on to any larger supercell or hybrid, where it could be the lower. ", "To scale any error here, 0.1 eV is 1.8% of this crystal's gap in HSE06. The tests and other runs of ours that the methods' notes cite mostly used earlier builds of the programs."], "on r²SCAN": ["Aligned by the mean electrostatic potential, HSE06's valence-band top lies 0.74 eV below r²SCAN's, and its conduction-band bottom 0.24 eV above r²SCAN's, whose gap is 4.67 eV with the supercell's settings. Unless it is said below, a deep level stays put while those edges move, so its depth changes by that edge's shift.", "With r²SCAN, VASP also relaxed the states that are stable or nearly so in a larger supercell, of 160 atoms whose images lie 15.0 Å apart, and corrected them likewise. That changed their energies by +0.01 eV at +4, +0.10 eV at +3 with the electron trapped, +0.06 eV at +2, 0.00 eV at +1, −0.03 eV at 0, −0.04 eV at −1, −0.01 eV at −2, −0.06 eV at −3 and −0.13 eV at −4. The results include those changes, while the structures and the relaxation that follows a capture are the first cell's. Any other charge takes the change of the nearest one that was repeated without a trapped carrier. Counting from the valence-band top, the first cell alone gave (+4/+3) at 1.98 eV; (+3/+2) unsettled at 2.50 eV; (+2/+1) at 3.06 eV; (+1/0) at 3.44 eV; (0/−1) at 3.60 eV; (−1/−2) at 4.64 eV; (−2/−3) at 4.89 eV; (−3/−4) at 5.03 eV. Not all of that is settled.", "The charges' crossing (+4/+2) lies 2.26 eV above the valence-band top.", "At a charge of +2, it has 2 O at 1.32 Å. At a charge of +1, with one unpaired electron and 52% of the atoms' spin on one C, it has 2 O at 1.42 Å. At a charge of +4, it has 3 O at 1.29 Å, and one O atom has moved 1.0 Å towards it. At a charge of 0, with two unpaired electrons and 67% of the atoms' spin on one C and one O, it has 1 O at 1.31 Å, and one O atom has moved 1.4 Å away from it. At a charge of −1, with one unpaired electron and 65% of the atoms' spin on one C and one O, it has 1 O at 1.37 Å, and one O atom has moved 1.5 Å away from it. At a charge of +3 the defect has the localised electron. 36% of its orbital is on one C, with 48% in all on four O nearby. The C's 3 bonds to O, of 1.29 Å, lengthen by 0.08 Å. The C moves 0.31 Å out of the plane of those three.", "At a charge of +1 the defect can capture a hole from the valence-band top, which frees 3.00 eV. Of that relaxation, 0.34 eV is the correction for the cell's size, mostly for the ions' polarisation beyond it. The motion and its forces are only those within the cell. By the forces that set off that motion, the phonons' mean energy is 85 meV, and so the Huang–Rhys factor is 15. That makes the band 0.77 eV wide at half its height in the cold, and 0.80 eV at 300 K. The two states' parabolas cross 0.58 eV up, which is the classical barrier to capture without light. Any error in HSE06's gap passes into these energies. Stiff modes rule the phonons' mean energy, so the Huang–Rhys factor is a lower bound. The hole is taken from its band's edge, though by this method it first traps itself in this crystal, by 0.51 eV, which would lower the zero-phonon line by as much. In our tests of an earlier version of this method in GaN, emission peaks were 0.15 to 0.9 eV too low, or 4 to 26% of its gap.", "The study stops at a charge of −4, though the defect may have room for more electrons. So a level may be missing, and the formation energy too high where the Fermi level is high.", "At a charge of +3 the electron is loosely trapped. In our tests such ones came out up to 1.1 eV deeper than in HSE06, so that charge's energy and levels aren't settled. That charge may be the lowest in mid-gap, so the energy there isn't settled.", "These numbers aren't settled, and are only for information. The charges that came out stable are +4, +3, +2, +1, 0, −1, −2, −3 and −4. With the Fermi level at the valence-band top, the formation energy came out at −3.78 eV at a charge of +3. A localised carrier's energy is from an orbital of the distorted cell without it, and moves with its band edge from r²SCAN to HSE06. Counted from the valence-band top, the runs put the level (+4/+3) at 2.06 eV and the level (+3/+2) at 2.46 eV. In mid-gap the formation energy came out at 4.34 eV.", "With the Fermi level less than 1.46 eV above the valence-band top its energy is below zero, so it would form until it had pushed the Fermi level back.", "The size correction reaches 2.6 eV in the first supercell, so the energy at a charge of +4 and −4 is less sure. The charges 0, −2 and −3 are stable by 0.10 eV at most, which is within this method's error, so they may not all be stable. Its structure at a charge of −2, −3 and −4 isn't described here, and may differ by bonds that are broken or made. HSE06 often makes so wide a gap too narrow, by a few tenths of an eV or, in the widest, by over 2 eV, so levels may lie further from one edge or both than is given, and one just inside the true gap may be missed. The edges' error also passes into the formation energies of charged states, and of those with a shallow or localised carrier.", "The chemical potentials rest on energies at 0 K in r²SCAN, by our DFT code, of the elements, the host and any competing phases, each relaxed within its symmetry and searched for lower magnetic states in small cells. Those phases were picked from lists of known and predicted crystals by earlier calculations and learned potentials' estimates, so one may have been missed. Unmeasured cells that seem to be only the host with a little of the guest weren't counted.", "At a charge of −2, −3 and −4 it has in effect taken one O's site in the first supercell, so the atom without a site is the host's."], "on HSE06": ["Our DFT code then relaxed the perfect cell and ten of the defect's structures in HSE06, on the same lattice. The perfect cell's atoms hardly moved. The valence-band top and the gap of 5.65 eV are HSE06's by our DFT code for the crystal's own cell, whose atoms were relaxed likewise, but on a k-mesh and with its symmetry kept. That hardly changed the gap.", "At each structure's end our DFT code searched for a lower electronic state, with the net spin free. The atoms were held in that search, so it can miss a state that is lower only once they have moved. For the states that count it found none more than 0.03 eV lower.", "Last, this hybrid relaxed the defect straight from each supplied structure. At −3 and −4 that gave the state that counts, whose gain on relaxing is from there.", "With r²SCAN, VASP also relaxed the states that are stable or nearly so in a larger supercell, of 160 atoms whose images lie 15.0 Å apart, and corrected them likewise. That changed their energies by +0.01 eV at +4, +0.10 eV at +3, +0.06 eV at +2, 0.00 eV at +1, −0.03 eV at 0, −0.04 eV at −1, −0.01 eV at −2, −0.06 eV at −3 and −0.13 eV at −4. HSE06 wasn't run in that cell, and its energies at those charges are given the same changes. Any other charge takes the change of the nearest one that was repeated without a trapped carrier. Where its own electron is spread and not trapped, that state takes the change of the one without it.", "As the Fermi level rises through the gap, the defect's charge goes from +4 to +2, then +1, then 0, then −1, then −2, then −4. (+4/+2) lies 2.50 eV above the valence-band top and 3.15 eV below the conduction-band bottom. It takes more than one electron at once (negative U), and there the charge +3 lies 0.43 eV higher. (+2/+1) lies 3.23 eV above the valence-band top and 2.43 eV below the conduction-band bottom. (+1/0) lies 3.56 eV above the valence-band top and 2.09 eV below the conduction-band bottom. (0/−1) lies 3.63 eV above the valence-band top and 2.03 eV below the conduction-band bottom. (−1/−2) lies 4.73 eV above the valence-band top and 0.92 eV below the conduction-band bottom. (−2/−4) lies 4.95 eV above the valence-band top and 0.70 eV below the conduction-band bottom. It takes more than one electron at once, but there the charge −3 lies 0.06 eV higher, so near that a negative U isn't shown.", "Counting from the valence-band top, the study from r²SCAN's energies, in the same gap, has (+4/+3) at 2.06 eV; (+3/+2) unsettled at 2.46 eV; (+2/+1) at 3.00 eV; (+1/0) at 3.41 eV; (0/−1) at 3.60 eV; (−1/−2) at 4.67 eV; (−2/−3) at 4.84 eV; (−3/−4) at 4.97 eV. That study's energy at a charge of +3 isn't plain r²SCAN's, whose self-interaction tends to spread a carrier. The trapped electron's energy is taken from its orbital, as calculated in the same structure without that carrier. Not all of that study's levels are settled.", "At a charge of +2, it has 2 O at 1.32 Å. At a charge of +1, with one unpaired electron and 48% of the atoms' spin on one C, it has 2 O at 1.42 Å. At a charge of +4, it has 3 O at 1.29 Å, and one O atom has moved 1.0 Å towards it. At a charge of 0, with two unpaired electrons and 66% of the atoms' spin on one C and one O, it has 1 O at 1.30 Å, and one O atom has moved 1.4 Å away from it. At a charge of −1, with one unpaired electron and 66% of the atoms' spin on one C and one O, it has 1 O at 1.37 Å, and one O atom has moved 1.5 Å away from it.", "The defect's own relaxation in HSE06 gained 0.04 eV at +4, 0.02 eV at +3, 0.02 eV at +2, 0.02 eV at +1, 0.01 eV at 0, 0.01 eV at −1, 0.01 eV at −2, 0.01 eV at −3 and 0.01 eV at −4. With self-interaction taken out, the study in r²SCAN traps an electron 3.59 eV from the conduction-band bottom, at a charge of +3. Methods can differ by half an eV or more on such a carrier, even on one structure.", "The following capture's numbers are only for information, and aren't settled, since one of its two states isn't counted as stable. At a charge of +3 the defect can capture a hole from the valence-band top, which frees 2.93 eV. Of that relaxation, 0.30 eV is the correction for the cell's size, mostly for the ions' polarisation beyond it. The motion and its forces are only those within the cell. By the forces that set off that motion, the phonons' mean energy is 92 meV, and so the Huang–Rhys factor is 25. That makes the band 1.08 eV wide at half its height in the cold, and 1.11 eV at 300 K. The two states' parabolas cross 0.04 eV up, which is the classical barrier to capture without light. Any error in HSE06's gap passes into these energies. This capture is at the level (+4/+3), 2.93 eV above the valence-band top and 2.72 eV below the conduction-band bottom. That isn't among the levels above, since the state at a charge of +3 misses being stable by 0.43 eV where it comes nearest. In that state, with one unpaired electron and 45% of the atoms' spin on one C, it has 3 O at 1.37 Å, and one O atom has moved 1.0 Å towards it.", "The study stops at a charge of −4, though the defect may have room for more electrons. So a level may be missing where the Fermi level is high.", "The charge 0 is stable by only 0.03 eV, which is within this method's error, so it may not be stable at all. HSE06 often makes so wide a gap too narrow, by a few tenths of an eV or, in the widest, by over 2 eV, so levels may lie further from one edge or both than is given, and one just inside the true gap may be missed.", "The search can miss holes that are trapped on separate anions, and the hybrid was given a further start for them only where its notes say so, on one choice of atoms. So a state with several holes may lie lower than any here, by some tenths of an eV or more, which would move or add levels on the valence band's side.", "At a charge of −2 and −4 it has in effect taken one O's site in the first supercell, so the atom without a site is the host's."], "on DD-RSH-CAM": ["Our DFT code then relaxed the perfect cell and ten of the defect's structures in DD-RSH-CAM, on the same lattice. The perfect cell's atoms moved by up to 0.01 Å, which gained 0.03 eV, and the defect's structures were given the same moves beforehand. The valence-band top and the gap of 7.08 eV are DD-RSH-CAM's by our DFT code for the crystal's own cell, whose atoms were relaxed likewise, but on a k-mesh and with its symmetry kept. That hardly changed the gap. DD-RSH-CAM's share of exact exchange falls from 100% at short range to 27% at long range, which is the inverse of the crystal's electronic permittivity, and is half way between at 0.3 Å.", "At each structure's end our DFT code searched for a lower electronic state, with the net spin free. The atoms were held in that search, so it can miss a state that is lower only once they have moved. For the states that count it found none more than 0.03 eV lower.", "Last, this hybrid relaxed the defect straight from each supplied structure. At −3 and −4 that gave the state that counts, whose gain on relaxing is from there.", "With r²SCAN, VASP also relaxed the states that are stable or nearly so in a larger supercell, of 160 atoms whose images lie 15.0 Å apart, and corrected them likewise. That changed their energies by +0.01 eV at +4, +0.10 eV at +3, +0.06 eV at +2, 0.00 eV at +1, −0.03 eV at 0, −0.04 eV at −1, −0.01 eV at −2, −0.06 eV at −3 and −0.13 eV at −4. DD-RSH-CAM wasn't run in that cell, and its energies at those charges are given the same changes. Any other charge takes the change of the nearest one that was repeated without a trapped carrier. Where its own electron is spread and not trapped, that state takes the change of the one without it.", "As the Fermi level rises through the gap, the defect's charge goes from +4 to +2, then +1, then 0, then −1, then −2, then −3, then −4. (+4/+2) lies 3.70 eV above the valence-band top and 3.38 eV below the conduction-band bottom. It takes more than one electron at once (negative U), and there the charge +3 lies 0.41 eV higher. (+2/+1) lies 4.40 eV above the valence-band top and 2.68 eV below the conduction-band bottom. (+1/0) lies 4.61 eV above the valence-band top and 2.47 eV below the conduction-band bottom. (0/−1) lies 4.80 eV above the valence-band top and 2.28 eV below the conduction-band bottom. (−1/−2) lies 5.92 eV above the valence-band top and 1.16 eV below the conduction-band bottom. (−2/−3) lies 5.99 eV above the valence-band top and 1.09 eV below the conduction-band bottom. (−3/−4) lies 6.06 eV above the valence-band top and 1.02 eV below the conduction-band bottom.", "Counting from the valence-band top, the study from r²SCAN's energies, in HSE06's gap of 5.7 eV, has (+4/+3) at 2.06 eV; (+3/+2) unsettled at 2.46 eV; (+2/+1) at 3.00 eV; (+1/0) at 3.41 eV; (0/−1) at 3.60 eV; (−1/−2) at 4.67 eV; (−2/−3) at 4.84 eV; (−3/−4) at 4.97 eV. That puts (+4/+3) 3.59 eV, (+2/+1) 2.65 eV, (+1/0) 2.25 eV, (0/−1) 2.06 eV, (−1/−2) 0.98 eV, (−2/−3) 0.81 eV and (−3/−4) 0.69 eV below HSE06's conduction-band bottom. That study's energy at a charge of +3 isn't plain r²SCAN's, whose self-interaction tends to spread a carrier. The trapped electron's energy is taken from its orbital, as calculated in the same structure without that carrier. Not all of that study's levels are settled.", "At a charge of +2, it has 2 O at 1.29 Å. At a charge of +1, with one unpaired electron and 49% of the atoms' spin on one C, it has 2 O at 1.41 Å. At a charge of +4, it has 3 O at 1.27 Å, and one O atom has moved 1.1 Å towards it. At a charge of 0, with two unpaired electrons and 68% of the atoms' spin on one C and one O, it has 1 O at 1.29 Å, and one O atom has moved 1.4 Å away from it. At a charge of −1, with one unpaired electron and 68% of the atoms' spin on one C and one O, it has 1 O at 1.36 Å, and one O atom has moved 1.5 Å away from it.", "The defect's own relaxation in DD-RSH-CAM gained 0.17 eV at +4, 0.08 eV at +3, 0.10 eV at +2, 0.06 eV at +1, 0.03 eV at 0, 0.02 eV at −1, 0.03 eV at −2, 0.04 eV at −3 and 0.04 eV at −4. With self-interaction taken out, the study in r²SCAN traps an electron 3.59 eV from the conduction-band bottom, at a charge of +3. Methods can differ by half an eV or more on such a carrier, even on one structure.", "The following capture's numbers are only for information, and aren't settled, since one of its two states isn't counted as stable. At a charge of +3 the defect can capture an electron from the conduction-band bottom, which frees 3.79 eV. The atoms then move, by 7.0 amu^½ Å in mass-weighted distance, and give 2.58 eV to phonons, so the emission peaks at 1.22 eV. Of that relaxation, 0.34 eV is the correction for the cell's size, mostly for the ions' polarisation beyond it. The motion and its forces are only those within the cell. Any error in DD-RSH-CAM's gap passes into these energies. So this capture's relaxation may include a step from one well to another, which one pair of parabolas doesn't describe, and no phonon energy, Huang–Rhys factor, barrier or width is given. This capture is at the level (+3/+2), 3.29 eV above the valence-band top and 3.79 eV below the conduction-band bottom. That isn't among the levels above, since the state at a charge of +3 misses being stable by 0.41 eV where it comes nearest. In that state, with one unpaired electron and 47% of the atoms' spin on one C, it has 3 O at 1.36 Å, and one O atom has moved 1.0 Å towards it.", "The study stops at a charge of −4, though the defect may have room for more electrons. So a level may be missing where the Fermi level is high.", "The charges +1, 0, −2 and −3 are stable by 0.10 eV at most, which is within this method's error, so they may not all be stable. In our tests on oxides of Zn, Cd or main-group metals, DD-RSH-CAM's gap was usually wider than the measured one, in nine of them by 0.7 eV on average. So this gap may be too wide, and levels may lie nearer one edge or both than is given.", "The search can miss holes that are trapped on separate anions, and the hybrid was given a further start for them only where its notes say so, on one choice of atoms. So a state with several holes may lie lower than any here, by some tenths of an eV or more, which would move or add levels on the valence band's side.", "At a charge of −2, −3 and −4 it has in effect taken one O's site in the first supercell, so the atom without a site is the host's."]}, "run_times": ["HSE06 single point, with a search for lower states, in our DFT code, 2 runs (80 to 81 atoms): 381 to 388 s each on 8 vCPUs (AMD EPYC, Intel Xeon).", "HSE06 relaxation, with a search for lower states, in our DFT code (80 atoms): 11 s on one H200.", "HSE06 band edges of the host in our DFT code (40 atoms): 54 s on 16 vCPUs (AMD EPYC).", "HSE06 relaxation of the host's own cell in our DFT code (40 atoms): 318 s on 8 vCPUs (Intel Xeon).", "HSE06 band edges of the host in our DFT code (40 atoms): 151 s on 8 vCPUs (Intel Xeon).", "HSE06 relaxation, with a search for lower states, in our DFT code, 8 runs (81 atoms): 851 to 3,117 s each on 8 vCPUs (AMD EPYC, Intel Xeon).", "DD-RSH-CAM single point, with a search for lower states, in our DFT code, 2 runs (80 to 81 atoms): 528 to 913 s each on 8 vCPUs (AMD EPYC, Intel Xeon).", "DD-RSH-CAM relaxation, with a search for lower states, in our DFT code (80 atoms): 16 s on one H200.", "DD-RSH-CAM band edges of the host in our DFT code (40 atoms): 93 s on 16 vCPUs (AMD EPYC).", "DD-RSH-CAM relaxation of the host's own cell in our DFT code (40 atoms): 278 s on 8 vCPUs (AMD EPYC).", "DD-RSH-CAM band edges of the host in our DFT code (40 atoms): 675 s on 8 vCPUs (Intel Xeon).", "DD-RSH-CAM relaxation, with a search for lower states, in our DFT code, 8 runs (81 atoms): 1,706 to 4,638 s each on 8 vCPUs (Intel Xeon).", "HSE06 relaxation, with a search for lower states, in our DFT code, 2 runs (81 atoms): 20 to 27 s each on one H100.", "DD-RSH-CAM relaxation, with a search for lower states, in our DFT code, 2 runs (81 atoms): 42 to 46 s each on one H100.", "HSE06 single point of a reference in our DFT code (4 atoms): 24 s on 8 vCPUs (AMD EPYC).", "r²SCAN single point, with a search for lower states, in our DFT code, 10 runs (80 to 81 atoms): 51 to 465 s each on 8 vCPUs (AMD EPYC, Intel Xeon).", "r²SCAN single point of a reference in our DFT code (4 atoms): 4 s on 8 vCPUs (AMD EPYC).", "G₀W₀ of the host in our DFT code (40 atoms): 73 s on 16 vCPUs (Intel Xeon).", "G₀W₀ of a doped supercell in our DFT code, 3 runs (81 atoms): 96 to 138 s each on 16 vCPUs (AMD EPYC 9755, Intel Xeon)."]}